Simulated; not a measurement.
{"formula": "LiNb5O8", "space_group": "P2_1/c", "property": "electric field gradients and quadrupole couplings", "method": {"name": "r²SCAN", "program": "dft", "known_error": "In our tests on 74 crystals, 83 quadrupole couplings of various elements lay typically 10% from the measured ones, and within 25% four times in five, though small ones can be far off."}, "notes": ["The gradients are for atoms at rest. Vzz is the tensor's principal value of largest size. A coupling is the size of eQVzz/h, for the isotope's tabulated quadrupole moment Q (Stone, IAEA, INDC(NDS)-0833, 2021). A site's number counts its element's sites in the structure's order."], "caution": "Some of these results are doubtful; see the notes after them.", "values": {"sites": {"Li": {"Vzz_1e21_V_per_m2": 0.23, "asymmetry": 0.28, "isotope": "7Li", "quadrupole_coupling_size_MHz": 0.224, "highest_NQR_line_MHz": 0.113}, "Nb1": {"Vzz_1e21_V_per_m2": 9.5, "asymmetry": 0.48, "Vzz_axis": "towards a neighbouring O", "isotope": "93Nb", "quadrupole_coupling_size_MHz": 73.5, "highest_NQR_line_MHz": 12.0}, "Nb2": {"Vzz_1e21_V_per_m2": 7.08, "asymmetry": 0.92, "Vzz_axis": "towards a neighbouring O", "isotope": "93Nb", "quadrupole_coupling_size_MHz": 54.7, "highest_NQR_line_MHz": 8.46}, "Nb3": {"Vzz_1e21_V_per_m2": -6.51, "asymmetry": 0.2, "Vzz_axis": "at 60° to its shortest bond (to O)", "isotope": "93Nb", "quadrupole_coupling_size_MHz": 50.4, "highest_NQR_line_MHz": 8.37}, "Nb4": {"Vzz_1e21_V_per_m2": 5.66, "asymmetry": 0.39, "Vzz_axis": "at 32° to its shortest bond (to O)", "isotope": "93Nb", "quadrupole_coupling_size_MHz": 43.8, "highest_NQR_line_MHz": 7.21}, "Nb5": {"Vzz_1e21_V_per_m2": -6.5, "asymmetry": 0.77, "Vzz_axis": "at 90° to its shortest bond (to O)", "isotope": "93Nb", "quadrupole_coupling_size_MHz": 50.3, "highest_NQR_line_MHz": 7.97}, "O1": {"Vzz_1e21_V_per_m2": -1.12, "asymmetry": 0.65, "isotope": "17O", "quadrupole_coupling_size_MHz": 0.691, "highest_NQR_line_MHz": 0.194}, "O2": {"Vzz_1e21_V_per_m2": 3.23, "asymmetry": 0.39, "isotope": "17O", "quadrupole_coupling_size_MHz": 2.0, "highest_NQR_line_MHz": 0.583}, "O3": {"Vzz_1e21_V_per_m2": 1.74, "asymmetry": 0.23, "isotope": "17O", "quadrupole_coupling_size_MHz": 1.08, "highest_NQR_line_MHz": 0.319}, "O4": {"Vzz_1e21_V_per_m2": 1.69, "asymmetry": 0.53, "isotope": "17O", "quadrupole_coupling_size_MHz": 1.05, "highest_NQR_line_MHz": 0.299}, "O5": {"Vzz_1e21_V_per_m2": 2.4, "asymmetry": 0.9, "isotope": "17O", "quadrupole_coupling_size_MHz": 1.48, "highest_NQR_line_MHz": 0.399}, "O6": {"Vzz_1e21_V_per_m2": 1.45, "asymmetry": 0.89, "isotope": "17O", "quadrupole_coupling_size_MHz": 0.9, "highest_NQR_line_MHz": 0.242}, "O7": {"Vzz_1e21_V_per_m2": -1.18, "asymmetry": 0.94, "isotope": "17O", "quadrupole_coupling_size_MHz": 0.731, "highest_NQR_line_MHz": 0.195}, "O8": {"Vzz_1e21_V_per_m2": 1.33, "asymmetry": 0.83, "isotope": "17O", "quadrupole_coupling_size_MHz": 0.823, "highest_NQR_line_MHz": 0.224}}}, "structure": {"cell": {"a": 8.133, "b": 9.724, "c": 10.068, "beta": 109.6}, "sites": [["Li", "4e", 0.1116, 0.074, 0.4754], ["Nb", "4e", 0.1032, 0.1199, 0.8086], ["Nb", "4e", 0.1218, 0.631, 0.4815], ["Nb", "4e", 0.2914, 0.6207, 0.2923], ["Nb", "4e", 0.294, 0.1091, 0.1043], ["Nb", "4e", 0.4935, 0.1474, 0.8979], ["O", "4e", 0.0919, 0.5004, 0.6445], ["O", "4e", 0.1019, 0.2349, 0.9816], ["O", "4e", 0.1089, 0.5013, 0.1503], ["O", "4e", 0.1042, 0.7499, 0.8144], ["O", "4e", 0.2829, 0.2432, 0.2705], ["O", "4e", 0.2965, 0.7507, 0.1276], ["O", "4e", 0.4897, 0.2267, 0.0786], ["O", "4e", 0.4931, 0.5043, 0.2641]], "relaxed_in": "r²SCAN", "starting_structure": "a calculated one from the Materials Project"}, "ground_state": {"method": "r²SCAN", "program": "dft", "energy_above_hull_meV_per_atom": 124, "magnetic_order": "none"}, "notes_on_the_results": {"notes": ["By Löwdin's projections, Nb1's d orbitals hold 3.49 electrons, and dxy + dx²−y² − (dxz + dyz)/2 − dz² is +0.19, with z along the axis of Vzz; Nb2's d orbitals hold 3.65 electrons, and dxy + dx²−y² − (dxz + dyz)/2 − dz² is +0.41, with z along the axis of Vzz; Nb3's d orbitals hold 3.51 electrons, and dxy + dx²−y² − (dxz + dyz)/2 − dz² is −0.44, with z along the axis of Vzz. These counts move charge from anions to cations, so they compare only between sites with like neighbours, and to about 0.03 electron. A positive imbalance makes Vzz more positive, but uneven p orbitals, which aren't counted, often outweigh it.", "Where the asymmetry is near 1, Vzz's sign and axis say little.", "The remaining notes are on the crystal's structure and ground state.", "In r²SCAN, a gap as narrow as this crystal's is often half the real one, or less."]}, "run_times": {"this_property": ["r²SCAN single point with electric field gradients, 2 runs (56 atoms): 45 s (72 k-points) and 63 s (150 k-points) on 16 vCPUs (AMD EPYC).", "r²SCAN single point (56 atoms, 120 k-points): 1.7 min on 16 vCPUs (AMD EPYC).", "Together these used 56 vCPU-minutes."]}}